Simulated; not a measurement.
{"formula": "Tl4CdV5O15Cl", "space_group": "P4", "property": "a calculation that gave no result", "of": {"calculation": "a switching path"}, "method": {"name": "a switching path, for the crystal as relaxed in r²SCAN", "program": "The DFT code for the ground state"}, "notes": ["The remaining notes are on the crystal's structure and ground state.", "In our tests on thirteen oxides of pentavalent V, the gap in r²SCAN was from 13% narrower than the measured one to 30% wider, and more often wider."], "structure": {"cell": {"a": 9.127, "c": 5.489}, "sites": [["Tl", "4d", 0.163, 0.3167, 0], ["Cd", "1a", 0, 0, 0.5828], ["V", "1b", 0.5, 0.5, 0.541], ["V", "4d", 0.1431, 0.6199, 0.5216], ["O", "1b", 0.5, 0.5, 0.2533], ["O", "2c", 0, 0.5, 0.6265], ["O", "4d", 0.1168, 0.7874, 0.6409], ["O", "4d", 0.1425, 0.6278, 0.224], ["O", "4d", 0.3092, 0.5516, 0.6317], ["Cl", "1a", 0, 0, 0.1105]], "relaxed_in": "r²SCAN", "starting_structure": "a measured one from the Crystallography Open Database"}, "ground_state": {"method": "r²SCAN", "program": "dft", "energy_above_hull_meV_per_atom": 0, "magnetic_order": "none"}, "notes_on_the_results": {"notes": ["The polarisation would be the change from a reference, a non-polar structure halfway to the reversed crystal, and each near one that DFT was given couldn't be relaxed, or changed too far as it relaxed. The search went on to far references, which take a large shear, or a shift of over 1.2 Å for some atom or 0.56 Å as a root mean square. Their paths' values are printed only for comparison, since a real crystal may well not switch by so long a route. A far one, in space group P-1, lies 84.3 meV per atom above the crystal. Its unrelaxed path's barrier is 429 meV per atom, and it carries 0.1 μC/cm²."]}, "run_times": {"this_calculation": ["r²SCAN relaxation, 8 runs (26 atoms): from 6 s (63 k-points, 3 steps) to 2.1 min (24 k-points, 18 steps) on 16 vCPUs, summing to 5.9 min.", "r²SCAN single point (26 atoms, 108 k-points): 14 s on 16 vCPUs (Intel Xeon).", "The learned potential PET-OMat, screening of polarisation-switching paths (26 atoms, 2 paths): 28 s on 4 vCPUs (AMD EPYC).", "r²SCAN single point with band energies, 2 runs (26 atoms, 24 k-points): 13 s (bands at 110 k-points) and 25 s (bands at 51 k-points) on 16 vCPUs.", "r²SCAN single point with Berry-phase polarisation, 11 runs (26 atoms, 80 k-points): 8 to 71 s each on 16 vCPUs, summing to 7.5 min.", "Together these used 3.8 vCPU-hours."]}}